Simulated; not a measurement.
{"formula": "Mn3O2F4", "space_group": "Pmn2_1", "property": "magnetic ground state among collinear orders", "method": {"name": "r²SCAN+U (U = 1.7 eV on Mn)", "program": "dft", "known_error": "On oxides and halides with a U in our tests, it told rightly whether a magnet has a net moment or is an antiferromagnet in 158 of 184, missed measured ordered moments by 0.3 μB on average, and gave an order to 10 of 11 that really have none. Its competing phases and elements may have used any of our builds. Put on one zero, their energies agreed within 0.13 meV per atom in nine of ten, but about one magnetic run in fifty ended in another state."}, "notes": ["The moments are spins alone, and a site's is that within a sphere whose radius is about 0.4 of its atom's shortest bond.", "A label such as Mn1 counts that element's sites, in the structure's order.", "In our tests on five chlorides and bromides, the gap in r²SCAN with a U was up to 1.5 eV too narrow. We have tested no fluoride, whose gap may be several eV too narrow."], "caution": "Some of these results are doubtful; see the notes after them.", "structure": {"cell": {"a": 9.683, "b": 4.693, "c": 4.591}, "sites": [["Mn", "2a", 0, 0.2449, 0], ["Mn", "4b", 0.1742, 0.7087, 0.4646], ["O", "4b", 0.1712, 0.4426, 0.1576], ["F", "2a", 0, 0.5085, 0.6491], ["F", "2a", 0, 0.8991, 0.2861], ["F", "4b", 0.1605, 0.0145, 0.7583]], "relaxed_in": "r²SCAN+U (U = 1.7 eV on Mn)", "starting_structure": "a calculated one from the Materials Project"}, "values": {"magnetic_order": "ferromagnetic", "kind_of_order_is_decided_in_this_method": true, "net_moment_μB_per_formula_unit": 13.0, "magnetisation_T": 1.45, "site_moments_μB": {"Mn1": 4.04, "Mn2": 3.49, "O": -0.08, "F1": 0.1, "F2": 0.03, "F3": 0.05}, "list_of_orders": [{"order": "parallel spins", "energy_meV_per_magnetic_atom": 0}, {"order": "spins opposed in none of the Mn1–Mn2 pairs at 3.17 Å, none of the Mn2–Mn2 pairs at 3.36 Å, none at 3.37 Å, half of the Mn1–Mn2 pairs at 3.70 Å, all of the Mn2–Mn2 pairs at 3.86 Å and all of the Mn1–Mn2 pairs at 3.90 Å", "energy_meV_per_magnetic_atom": 11.1}, {"order": "spins opposed in half of the Mn1–Mn2 pairs at 3.17 Å, half of the Mn2–Mn2 pairs at 3.36 Å, none at 3.37 Å, half of the Mn1–Mn2 pairs at 3.70 Å, half of the Mn2–Mn2 pairs at 3.86 Å and all of the Mn1–Mn2 pairs at 3.90 Å", "energy_meV_per_magnetic_atom": 25}, {"order": "spins opposed in all of the Mn1–Mn2 pairs at 3.17 Å, all of the Mn2–Mn2 pairs at 3.36 Å, none at 3.37 Å, none of the Mn1–Mn2 pairs at 3.70 Å, all of the Mn2–Mn2 pairs at 3.86 Å and none of the Mn1–Mn2 pairs at 3.90 Å", "energy_meV_per_magnetic_atom": 49}]}, "ground_state": {"method": "r²SCAN+U", "program": "dft", "energy_above_hull_meV_per_atom": 44}, "notes_on_the_results": {"notes": ["By their coarse meshes of k-points, the list's energies can be several meV off.", "Another structure of this formula, one from the Materials Project in space group P4_2/mnm, lies 14 meV per atom below the crystal.", "This is the lowest state found from 13 collinear starts. The list's distances and energies, per Mn, are from rougher runs with fewer k-points, on the structure relaxed from parallel spins. The best other state turns over less often than the simplest orders do, as with two layers up and two down, or unevenly, as with one spin in four. Against parallel spins, the lowest of the simplest lies at +38 meV per Mn in the rougher runs. The list leaves out further states, from +28 up.", "The electrons with a U may settle in several states, and this is the lowest that a search found in this cell."]}}